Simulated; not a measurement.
{"material": "amorphous Al₄₆Ba₃₈Hf₁₆ oxide", "nominal_atomic_percent": {"Al": 19.25, "Ba": 15.9, "Hf": 6.69, "O": 58.16}, "how_its_cells_were_made": "The learned potential PET-MAD-S 1.6 cooled 6 melts of about 104 atoms (starting temperature 3600 to 4300 K) at 79 to 94 K/ps, with its pressure corrected to DFT's, to 45% of their starting temperature, and then to 300 K in a few ps. VASP, in r²SCAN+rVV10 without spin, then relaxed each glass's atoms and volume at 0 K. Springs kept the hot anions from pairing. So fast a quench leaves more disorder than a real glass has, and the composition may really crystallise or unmix.", "cell": "Number 5 of 6. One cell's values scatter about the glass's.", "atoms_in_the_cell": {"Al": 20, "Ba": 16, "Hf": 7, "O": 60}, "structure": {"method": "A learned potential's quench, last relaxed in r²SCAN+rVV10 by our DFT code.", "cubic_cell_side_angstrom": 11.693, "positions_angstrom": {"Al": [[2.01, 0.74, 1.44], [9.13, 3.82, 3.53], [0.2, 3.58, 1.8], [10.38, 9.77, 0.22], [4.34, 2.75, 1.11], [3.3, 7.54, 4.87], [5.2, 9.92, 4.88], [11.52, 7.01, 1.0], [7.65, 2.53, 1.05], [2.81, 4.54, 3.12], [6.35, 7.81, 6.03], [7.32, 1.95, 5.11], [4.43, 0.83, 3.61], [4.0, 7.36, 8.06], [7.52, 10.39, 10.98], [11.19, 4.91, 10.76], [2.02, 2.1, 5.38], [8.16, 10.68, 5.41], [9.6, 8.19, 6.65], [8.32, 11.27, 2.02]], "Ba": [[6.02, 3.05, 9.9], [1.81, 9.86, 10.49], [0.22, 5.6, 4.56], [3.98, 4.68, 6.43], [4.66, 10.51, 0.85], [3.27, 5.89, 11.44], [7.52, 7.56, 9.42], [10.86, 0.7, 3.34], [6.01, 5.81, 2.99], [10.54, 2.17, 6.75], [4.78, 1.38, 6.77], [2.17, 1.93, 9.64], [9.53, 8.27, 3.5], [0.53, 7.09, 8.11], [10.23, 1.53, 10.96], [1.8, 10.57, 6.33]], "Hf": [[7.96, 0.37, 8.41], [1.61, 8.96, 2.37], [7.79, 5.15, 6.25], [9.11, 4.24, 8.89], [10.24, 10.06, 8.97], [4.86, 10.21, 8.51], [8.62, 5.26, 0.51]], "O": [[1.49, 4.73, 1.99], [7.39, 5.09, 8.38], [9.86, 10.39, 1.75], [7.16, 10.49, 1.01], [7.73, 0.55, 6.22], [8.07, 7.32, 6.42], [11.23, 3.8, 9.41], [0.04, 8.72, 0.59], [3.29, 11.39, 8.69], [11.09, 10.82, 10.7], [9.69, 4.66, 7.06], [8.36, 11.13, 3.75], [8.06, 3.95, 2.1], [8.65, 5.28, 4.38], [2.25, 8.79, 4.26], [3.72, 3.27, 11.24], [0.37, 7.36, 2.67], [10.12, 0.27, 8.33], [3.9, 5.8, 8.84], [2.21, 3.6, 4.47], [3.62, 1.38, 2.08], [0.56, 6.22, 11.23], [9.56, 5.65, 10.38], [4.58, 10.49, 6.43], [8.2, 10.11, 8.32], [3.22, 0.95, 4.84], [5.86, 1.64, 4.2], [0.71, 1.92, 1.51], [9.0, 9.33, 10.86], [3.49, 8.68, 9.05], [0.58, 1.14, 5.38], [8.87, 2.39, 4.49], [2.99, 8.43, 1.16], [8.04, 0.28, 10.44], [10.8, 4.0, 0.49], [3.25, 6.02, 4.0], [4.84, 10.82, 3.45], [2.96, 7.17, 6.58], [6.92, 6.13, 0.43], [9.84, 6.61, 1.37], [5.97, 2.24, 0.78], [6.87, 9.48, 5.35], [6.06, 6.05, 5.65], [5.96, 0.36, 8.61], [0.39, 9.62, 8.31], [1.45, 10.96, 2.28], [8.18, 3.42, 11.24], [10.93, 7.41, 5.84], [8.69, 1.24, 1.53], [2.51, 0.33, 11.54], [4.24, 4.15, 2.19], [10.84, 3.65, 3.2], [9.92, 8.07, 8.37], [6.01, 9.78, 10.26], [9.58, 9.77, 5.83], [6.82, 3.35, 6.11], [8.5, 2.4, 8.64], [5.56, 8.12, 7.6], [4.93, 8.17, 4.74], [2.47, 2.56, 7.05]]}}, "density": {"method": "The volume that VASP's r²SCAN+rVV10 gave after the learned potential's quench.", "known_error": "It was 4% from the measured density (root mean square) in 45 oxide glasses and dense films.", "g_per_cm3": 5.14}, "thermal_conductivity": {"method": "Calculated by the harmonic theory of Allen and Feldman, in r²SCAN+rVV10 without spin, by our plane-wave PAW DFT code. That relaxed the cell's atoms again at its volume, to 0.003 eV/Å, and found its force constants by perturbation theory, at 500 eV and Γ. They were interpolated to 4×4×4 wavevectors, with the long-ranged forces of the Born charges. A mode's diffusivity sums its couplings to the others by the heat flux, and we gave that sum's delta function a Gaussian's standard deviation of 1 meV, which is four spacings of the lower half of the modes. The modes have Bose–Einstein statistics, and the structure is frozen at every temperature. Anharmonicity, the long free paths of sound waves, any electrons' heat and a film's interfaces are left out.", "known_error": "It usually reads low, and it failed its check on films. For about 55 bulk oxide glasses at room temperature, it gave a median 0.8 of the measured value, and 0.65 to 1.1 for eight in ten. About a quarter of those were measured as diffusivities, which we multiplied by our own heat capacities. For 19 oxide and nitride films the median was 0.8 too, but that range was 0.5 to 1.6, and it predicted the changes between one laboratory's films no better than assuming none. In–Zn and In–Ga–Zn oxides read 0.45 to 0.75, and no oxide of Hf or Zr could be checked. Other temperatures are nearly unchecked, and the cold values can be much lower still, as Si₃N₄'s was at 100 K.", "at_300_k_w_per_m_k": 0.58, "along_x_y_and_z_at_300_k_w_per_m_k": [0.57, 0.633, 0.537], "by_temperature_w_per_m_k": {"100 K": 0.306, "150 K": 0.412, "200 K": 0.488, "250 K": 0.542, "300 K": 0.58, "400 K": 0.629, "500 K": 0.656, "600 K": 0.673}}, "dielectric_response": {"method": "Perturbation theory in r²SCAN+rVV10 by our DFT code, on a shifted 2×2×2 mesh, with the ions' part from the harmonic modes at Γ. One soft mode can dominate that part in a cell.", "known_error": "These weren't themselves checked against measurements. In 356 oxide cells both constants were a median 2% above those of a method in VASP, whose static constant erred by about 25% against measured oxides. That one was 1.6 to 1.8 times too high for five of nine films with much La or Zr, and only 0.4 to 0.6 of the four highest measured constants, those of Nb₂O₅, SrTa₂O₆, LaLuO₃ and a bismuth borate.", "electronic_dielectric_constant": 3.2, "static_dielectric_constant": 14.6, "mean_born_charges_e": {"Al": 2.59, "Ba": 2.66, "Hf": 4.25, "O": -2.07}}, "run_times": ["r²SCAN+rVV10 relaxation, perturbation theory with a field and Allen–Feldman sums in our DFT code (103 atoms): 672 s on 16 vCPUs (AMD EPYC)."]}